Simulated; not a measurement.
{"formula": "Cd3As2", "space_group": "I4_1/acd", "property": "relaxed structure and ground state", "method": {"name": "rev-vdW-DF2", "program": "VASP 6.6.1", "in_general": "The crystal is relaxed with density functional theory in VASP, a plane-wave PAW code, using rev-vdW-DF2, a nonlocal van der Waals functional, with spin. DFT starts from a learned potential's guess (PET-MAD or PET-OMat) where that lies near the starting structure, and from the starting structure too where the guess goes far. A few collinear magnetic orders are tried wherever a moment survives, and the relaxation keeps the starting symmetry unless such an order lowers it. All this is at 0 K, for perfectly ordered crystals, without zero-point energy, spin–orbit coupling or a Hubbard U. VASP gives the energies, forces and stresses, and our own optimiser moves the atoms and the cell, with the stress corrected for the finite cutoff."}, "structure": {"origin_choice": 2, "cell": {"a": 12.744, "c": 25.743}, "sites": [["Cd", "32g", 0.1085, 0.1367, 0.3235], ["Cd", "32g", 0.1179, 0.1051, 0.0623], ["Cd", "32g", 0.1179, 0.1116, 0.6987], ["As", "16d", 0, 0.25, 0.2526], ["As", "16e", 0.2398, 0, 0.25], ["As", "32g", 0.0091, 0.0057, 0.6271]], "relaxed_in": "rev-vdW-DF2", "starting_structure": "a measured one from the Crystallography Open Database", "before_relaxation": {"space_group": "I4_1/acd", "origin_choice": 2, "cell": {"a": 12.633, "c": 25.427}, "sites": [["Cd", "32g", 0.1078, 0.1383, 0.3225], ["Cd", "32g", 0.1188, 0.1061, 0.0625], ["Cd", "32g", 0.1196, 0.1105, 0.6975], ["As", "16d", 0, 0.25, 0.2507], ["As", "16e", 0.2392, 0, 0.25], ["As", "32g", 0.0079, 0.004, 0.6268]]}}, "values": {"volume_Å3_per_atom": 26.13, "density_g_per_cm3": 6.19, "formation_energy_eV_per_atom": -0.062, "band_gap_eV": 0.0, "magnetic_order": "none"}, "measured": ["Measured at 100 K: a = 12.633 Å and c = 25.427 Å (Ali et al., Inorganic Chemistry, 2014; COD 4337945). The relaxed volume is 3.0% larger. In the measured cell, the relaxed fractional coordinates put every atom within 0.05 Å of its measured place."], "notes_on_the_results": {"notes": ["Relaxed Cd₃As₂: space group I4_1/acd, 80 atoms in the primitive cell, 26.13 Å³ per atom, 6.19 g/cm³", "Neighbours: Cd1 has 4 As (3 at 2.67 to 2.71 and 1 at 3.07 Å) [CdAs₄ tetrahedron, uneven bonds, angles 100 to 119°]. Cd2 has 4 As at 2.62 to 2.98 Å and 5 Cd at 3.26 to 3.53 Å [CdAs₄ tetrahedron, uneven bonds, angles 99 to 124°]. Cd3 has 4 As at 2.66 to 3.02 Å and 2 Cd at 3.30 and 3.37 Å [CdAs₄ tetrahedron, uneven bonds, angles 96 to 118°]. As1 has 6 Cd (2 at 2.70, 2 at 2.71 and 2 at 2.91 Å). As2 has 6 Cd (2 at 2.62, 2 at 2.66 and 2 at 3.07 Å). As3 has 6 Cd at 2.65 to 3.02 Å.", "Formation energy: −0.062 eV per atom, from hcp Cd (space group P6_3/mmc) and grey As (space group R-3m).", "Magnetism: no moments. No lower state came from starting with parallel spins.", "Band gap (rev-vdW-DF2): none, or under 0.05 eV, as the valence and conduction bands touch or nearly do. The density of states at the Fermi level, averaged over about 0.1 eV, is under 0.02 per eV per atom."]}, "run_times": {"this_calculation": ["The learned potential PET-MAD, first guess at the structure, which DFT may not use (80 atoms): 16 s on 4 vCPUs (AMD EPYC).", "VASP, rev-vdW-DF2 single point, 4 runs (80 atoms): from 26 min (4 k-points, spin-polarised, light settings) to 93 min (32 k-points) on 32 vCPUs, summing to 3.2 h.", "The learned potential PET-OMat, finite-difference Hessian to precondition DFT's relaxation (80 atoms): 14 s on 4 vCPUs (Intel Xeon).", "VASP, rev-vdW-DF2 relaxation (80 atoms, 16 k-points, 4 steps): 1.9 h on 32 vCPUs (AMD EPYC).", "VASP, rev-vdW-DF2 single point with band energies (80 atoms, 3×3×3 k-mesh, bands at 34 k-points): 2.6 h on 32 vCPUs (AMD EPYC).", "Together these used 247 vCPU-hours."]}}